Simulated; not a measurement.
{"formula": "C5H4CuN3O", "space_group": "Pnma", "property": "orbital make-up of the electronic states", "method": {"name": "r²SCAN+rVV10, with Löwdin's projections of the states", "program": "our DFT code", "known_error": "In our tests on 61 crystals, our DFT code and VASP agreed within 0.05 eV on a centre and 1 point on a share nine times in ten, but another choice of orbitals often changes a share by 10 to 60% of itself, and typically moves a centre by 0.1 eV, or by 0.3 for an early metal's d and 0.7 for a metal's p."}, "notes": ["Our DFT code projects the states on free atoms' orbitals, made orthogonal by Löwdin's method, and our own script averages over energy, so counts and shares are approximate.", "A shell's centre is the mean energy of the middle 80% of its filled states, over all its element's atoms, and its marks are the means around their 10% and 90% points. Its count includes its share of the bonds, so a formally empty shell has one too.", "What a shell has below the lowest energy that is counted, as in the 2s bands of N, O and F, is left out, so its count can be short.", "Energies are from the valence-band top, and states are counted down to −12 eV. A shell may have gaps between its marks, so its centre is a mean and needn't be a level. Weight in a distant band can pull a mark far out, and the centre too.", "The shares of the highest filled and the lowest empty state are means over any states that are degenerate with them. Those within 0.3 eV can differ, since a flatter band nearby can outweigh that state.", "The rest of the states lies in shells that aren't named, such as most elements' outer s, or in no orbital, as between the atoms. Most metals' empty p shells aren't projected on, so their neighbours' counts and shares take in part of that weight.", "The remaining notes are on the crystal's structure and ground state.", "r²SCAN+rVV10 puts Cu's and Ag's filled d levels too high, so such a compound's gap is typically 0.6 to 1.1 eV too narrow, and can close."], "caution": "The crystal's structure or ground state is in some doubt; see the notes after the results.", "structure": {"cell": {"a": 5.72, "b": 11.679, "c": 8.733}, "sites": [["Cu", "4c", 0.1832, 0.25, 0.147], ["C", "4c", 0.1208, 0.25, 0.4921], ["C", "8d", 0.0436, 0.5271, 0.8546], ["C", "8d", 0.1197, 0.0753, 0.9155], ["O", "4c", 0.1979, 0.25, 0.6192], ["N", "4c", 0.0411, 0.25, 0.3647], ["N", "8d", 0.077, 0.1039, 0.0623], ["H", "8d", 0.0771, 0.5498, 0.7364], ["H", "8d", 0.213, 0.1366, 0.8451]], "relaxed_in": "r²SCAN+rVV10", "starting_structure": "a measured one from the Crystallography Open Database"}, "values": {"filled_shells": {"Cu 3d": {"electrons_per_atom": 9.6, "centre_eV": -1.02, "lower_mark_eV": -3.6, "upper_mark_eV": -0.2}, "C 2p": {"electrons_per_atom": 2.3, "centre_eV": -6.54, "lower_mark_eV": -9.8, "upper_mark_eV": -3.0}, "O 2p": {"electrons_per_atom": 4.6, "centre_eV": -5.73, "lower_mark_eV": -8.5, "upper_mark_eV": -2.3}, "N 2p": {"electrons_per_atom": 3.5, "centre_eV": -5.54, "lower_mark_eV": -8.9, "upper_mark_eV": -2.0}, "H 1s": {"electrons_per_atom": 0.6, "centre_eV": -7.49, "lower_mark_eV": -9.9, "upper_mark_eV": -5.1}}, "shares_within_0.3_eV_of_the_valence_band_top_percent": {"Cu 3d": 72, "N 2p": 14, "C 2p": 5, "O 2p": 3, "the rest": 6}, "shares_within_0.3_eV_of_the_conduction_band_bottom_percent": {"N 2p": 49, "C 2p": 36, "Cu 3d": 10, "the rest": 4}, "shares_of_the_highest_filled_state_percent": {"Cu 3d": 72, "N 2p": 14, "C 2p": 4, "O 2p": 3, "H 1s": 1, "the rest": 7}, "shares_of_the_lowest_empty_state_percent": {"N 2p": 53, "C 2p": 37, "Cu 3d": 6, "the rest": 4}}, "ground_state": {"method": "r²SCAN+rVV10", "program": "our DFT code", "energy_above_hull_meV_per_atom": 247, "magnetic_order": "none"}, "notes_on_the_results": {"notes": ["The remaining notes are on the crystal's structure and ground state.", "Its volume ends 6% smaller than in the measured structure from which it began."]}, "run_times": {"this_property": ["Our DFT code, r²SCAN+rVV10 single point with density of states (56 atoms, 45 k-points, 350-point k-mesh for the density of states): 69 s on 16 vCPUs (AMD EPYC)."]}}